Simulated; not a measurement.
{"formula": "Na3Mg2SbSe6", "space_group": "C2/m", "property": "orbital make-up of the electronic states", "method": {"name": "r²SCAN, with Löwdin's projections of the states", "program": "our DFT code", "known_error": "In our tests on 61 crystals, our DFT code and VASP agreed within 0.05 eV on a centre and 1 point on a share nine times in ten, but another choice of orbitals often changes a share by 10 to 60% of itself, and typically moves a centre by 0.1 eV, or by 0.3 for an early metal's d and 0.7 for a metal's p."}, "notes": ["Our DFT code projects the states on free atoms' orbitals, made orthogonal by Löwdin's method, and our own script averages over energy, so counts and shares are approximate.", "A shell's centre is the mean energy of the middle 80% of its filled states, over all its element's atoms, and its marks are the means around their 10% and 90% points. Its count includes its share of the bonds, so a formally empty shell has one too.", "Energies are from the valence-band top, and states are counted down to −17 eV. A shell may have gaps between its marks, so its centre is a mean and needn't be a level. Weight in a distant band can pull a mark far out, and the centre too.", "The shares of the highest filled and the lowest empty state are means over any states that are degenerate with them. Those within 0.3 eV can differ, since a flatter band nearby can outweigh that state.", "The rest of the states lies in shells that aren't named, such as most elements' outer s, or in no orbital, as between the atoms. Most metals' empty p shells aren't projected on, so their neighbours' counts and shares take in part of that weight.", "These states are calculated without spin–orbit coupling, which would split Sb 5p and Se 4p."], "caution": "The crystal's structure or ground state is in some doubt; see the notes after the results.", "structure": {"cell": {"a": 6.827, "b": 11.822, "c": 7.293, "beta": 108.18}, "sites": [["Na", "2a", 0, 0, 0], ["Na", "4g", 0, 0.3369, 0], ["Mg", "4h", 0, 0.1669, 0.5], ["Sb", "2d", 0, 0.5, 0.5], ["Se", "4i", 0.2471, 0, 0.715], ["Se", "8j", 0.2345, 0.3377, 0.7182]], "relaxed_in": "r²SCAN", "starting_structure": "a calculated one from the Alexandria database"}, "values": {"filled_shells": {"Sb 5s": {"electrons_per_atom": 1.5, "centre_eV": -9.67, "lower_mark_eV": -13.4, "upper_mark_eV": -8.1}, "Sb 5p": {"electrons_per_atom": 2.5, "centre_eV": null, "lower_mark_eV": null, "upper_mark_eV": -2.6}, "Se 4p": {"electrons_per_atom": 5.0, "centre_eV": -1.64, "lower_mark_eV": -3.8, "upper_mark_eV": -0.3}}, "shares_within_0.3_eV_of_the_valence_band_top_percent": {"Se 4p": 98, "the rest": 2}, "shares_within_0.3_eV_of_the_conduction_band_bottom_percent": {"Se 4p": 67, "Sb 5s": 24, "the rest": 9}, "shares_of_the_highest_filled_state_percent": {"Se 4p": 98, "the rest": 1}, "shares_of_the_lowest_empty_state_percent": {"Se 4p": 66, "Sb 5s": 25, "the rest": 9}}, "ground_state": {"method": "r²SCAN", "program": "our DFT code", "energy_above_hull_meV_per_atom": 7, "magnetic_order": "none"}, "notes_on_the_results": {"notes": ["Part of Sb 5p lies far down, among the s bands, which pull its lower mark down to −12.1 eV, and can pull its centre too, which comes out at −5.22 eV, so neither is given as a value.", "The remaining notes are on the crystal's structure and ground state.", "Without spin–orbit coupling, a narrow gap in r²SCAN of a compound of Sb, Te, Hg or Tl can be too wide as well as too narrow."]}, "run_times": {"this_property": ["Our DFT code, r²SCAN single point with density of states (12 atoms, 5×5×5 k-mesh, 800-point k-mesh for the density of states): 28 s on 16 vCPUs (Intel Xeon)."]}}